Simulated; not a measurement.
{"defect": "a vacancy of Ga", "place": "6.1 Å into the GaN from interface 1, the Ga face, (0001), of GaN under HfO₂", "stack": "HfO₂ on GaN(0001)", "series": ["the Ga vacancy in a stack of HfO₂ on GaN(0001), by its depth at interface 1, the Ga face, (0001), of GaN under HfO₂"], "model": "The clean cell has 263 atoms and is 11.5 × 11.5 Å in the plane. It repeats 13 Å of GaN and 10 Å of amorphous HfO₂, with no vacuum. The cell is a periodic stack of 13 Å of GaN(0001), at its own r²SCAN lattice in the plane, and 10 Å of amorphous HfO₂, of about 9.7 g/cm³. The channel's two faces have 14 Ga–O, 12 N–Hf, 3 N–H and 1 Ga–H bonds. The film has just enough oxygen to close every shell. The learned potentials NEP89 and PET-MAD melted the film and cooled it over about 110 ps, with restraints that kept the faces' chosen bonds, the layers and a small dipole, and kept it from crystallising. It was chosen from several such quenches for a clean gap and a weak field in the channel, in r²SCAN. r²SCAN made and undid 12 defects in it, to let it settle, and relaxed its atoms and its period. A real interface has many local structures, and this is only one model.", "method": "Plane-wave PAW DFT in our DFT code, with waves that fade out about a cutoff of 510 eV and end at 561, the one k-point (¼, ¼, ¼) and 0.01 eV of Gaussian smearing. The meta-GGA r²SCAN and the screened hybrid HSE06 each relaxed all the atoms, at a fixed lattice. The learned potential PET-MAD, which knows no charge, relaxed 86 starts near this site and proposed 32 forms. Rough neutral single points, and then the relaxed states' orbitals, suggested which charges could be stable with the Fermi level between about -0.2 and 3.5 eV on HSE06's scale below. No charge past ±4 was tried, nor past ±2 in a cell that differs from the clean one only by an O atom or an added H. r²SCAN relaxed the likeliest forms, and some that were built by rule, with the charge +4, +3, +2, +1, 0, −1, −2 or −3. In each charge that it held, it also relaxed any new form among the lowest two that another learned potential found from those forms and 32 or more distortions. That search had two rounds, whose starts and forms are counted together, repeats included. The second had more and other distortions, and handed up to twice as many forms to r²SCAN. In the end, in the model of the images, one Gaussian and its dipole were replaced, unless that gave a lower energy, by three Gaussian charges of either sign, at the defect's centre and 4 Å above and below it, which add up to its own and are fitted to the far atoms' potential. The forms were then ranked again. HSE06 relaxed the lowest of them and further starts, with the charge +4, +3, +2, +1, 0, −1, −2 or −3. Each charge's lowest state was then solved again, in every functional, with a free spin and a search for lower electronic states. A charge counts only if it stays at the defect. Its periodic images are removed by this study's own solution of Komsa and Pasquarello's model, with a Gaussian charge and a fitted dipole between layers of calculated permittivity, lined up at the far atoms. As a check, HSE06 relaxed each state again in a cell of twice the area, without that search. A layer's band edges are calculated apart, in the same functional on a k-mesh, and lined up by the potential at its inner atoms. They are the bulk material's, and lack a thin layer's confinement, though a monolayer's are those of the lone sheet. A crystal's have r²SCAN's shift from spin–orbit coupling, which nothing else has, and a glass's lie in the tails of its bands. No energy has vibrations or temperature.", "known_errors": "Against 10 measured levels of dangling bonds at Si and SiC under SiO₂, HSE06 was 0.58 eV off on average (28% of the gap). That failed our check, as it did no better between like cases than predicting no change. On Si its +1/0 levels were on average 0.31 eV too low (28%), and its 0/−1 levels 0.13 eV too high (12%). On SiC those of a C adatom over a second-layer C, which may not be the measured centre, were 2.01 eV too high (62%). On the hollow site, which was tried afterwards, its +1/0 level was 0.43 eV too low (13%), and its 0/−1 level 0.92 eV too high (28%). Against 46 measured levels of main-group defects in bulk crystals, placed in the middle of such stacks' channels, HSE06 gave a value for 43, and was 0.13 eV off on average (7% of the gap). That missed our marks, but beat predicting no change between like cases. Against 24 measured levels of transition metals placed likewise, HSE06 was 0.18 eV off on average (13% of the gap). That passed our check. Against 9 measured levels in insulators, which are less surely assigned, HSE06 gave a value for 7, and was 0.54 eV off on average (8% of the insulator's calculated gap), mostly too low. That missed our marks, but beat predicting no change between like cases. Against 36 measured valence offsets at insulators, HSE06 was 0.73 eV off on average (36% of their size), mostly too low. That missed our marks, but beat predicting no change between like cases. HSE06's isotropic hyperfine couplings were a median of 22% from 9 measured ones. That missed our marks, but beat predicting no change between like cases. This stack's HSE06 barrier for holes from GaN into amorphous HfO₂, at its (0001) face, is 0.45 eV (75%) over the median of 5 laboratories' measurements, which span 1.1 eV. This stack's HSE06 barrier for holes from GaN into amorphous HfO₂, at its (000-1) face, is 0.71 eV (51%) under one laboratory's measurement. A 4×4 k-mesh moved r²SCAN's formation energies of seven defects by up to 0.03 eV (about 1%) in a stack on Si that is 12 Å wide, and a Si vacancy's by 0.18 eV (about 5%) in one of 11 Å. The search for forms had one round unless the method says two, and it can miss a lower one, above all in a glass. After one round, a harder search put some charge over 0.1 eV lower in r²SCAN in 18 of 70 random defects, by 0.55 eV on average (19% of those formation energies) and up to 1.3. After two, a third round did so in 8 of 50 others, by 0.47 eV on average (23% of those formation energies) and up to 1.0. A state with fewer than two unpaired electrons had our DFT code's light search for lower electronic states, and its standard one lowered none of 180 such states. In 139 defects, VASP's r²SCAN levels on the same structures differed by 0.02 eV on average (0.8% of the first layer's HSE06 gap).", "notes": ["In HSE06's charge +4, +3 and +2 a neighbouring N has moved into the vacant site and left its own, which makes another defect. So a level between such a charge and another joins two different defects.", "HSE06's charge +1 has opposed spins, and is a broken-symmetry state."], "conventions": "Edges, levels and orbitals count from each functional's own valence edge of GaN, where that layer comes nearest to the defect. A formation energy has the Fermi level there, and exchanges atoms with α-Ga. A solid element has its r²SCAN structure, a dense k-mesh, and no spin unless it's Cr, Mn, Fe, Co or Ni. A hybrid's energy for a metal is a doubtful zero, as the program often warned there of an unstable state, and its search lowered Co and Ni by 0.1 to 0.3 eV an atom. Atoms keep their numbers in the clean stack. The near atoms' places count from the defect's centre, with z across the layers. Each is at its periodic image nearest that, so a bond may cross the cell's edge. An IAO charge is an atom's charge in our DFT code's intrinsic atomic orbitals. A distortion includes any shift of whole layers against each other, which so small a cell can exaggerate.", "the_site_in_the_clean_stack_in_HSE06": {"atoms": [{"atom": "Ga82", "bonds_angstrom": ["N 1.943", "N 1.943", "N 1.948", "N 1.963"], "bond_angles_degrees": [108.7, 108.8, 109.1, 109.3, 110.1, 110.7], "iao_charge": 0.86}], "distances_between_its_neighbours_angstrom": [3.17, 3.17, 3.18, 3.18, 3.19, 3.2]}, "band_edges_eV": {"HSE06": {"GaN": {"valence": 0.0, "conduction": 3.21}, "amorphous HfO₂": {"valence": -1.12, "conduction": 4.44}}, "HISS": {"GaN": {"valence": 0.0, "conduction": 4.06}, "amorphous HfO₂": {"valence": -1.31, "conduction": 5.05}}, "TASK": {"GaN": {"valence": 0.0, "conduction": 3.11}, "amorphous HfO₂": {"valence": -0.99, "conduction": 4.33}}, "r²SCAN": {"GaN": {"valence": 0.0, "conduction": 2.36}, "amorphous HfO₂": {"valence": -0.91, "conduction": 3.53}}, "G₀W₀ from HSE06, in the bulk crystal, on HSE06's scale, with no like correction to the defect's levels": {"known_error": "G₀W₀'s edges aren't shown to be better than the hybrids'. It has no vertex terms or vibrations, its gap of Si is 1.41 eV, or 26% over the 1.12 measured at room temperature, and a start from r²SCAN made seven crystals' gaps 6 to 15% narrower.", "GaN": {"valence": -0.8, "conduction": 3.11}}}, "lowest held charges as the Fermi level rises through the gap of GaN": {"HSE06": ["+4", "+3", "0", "−1", "−2", "−3"], "HISS": ["+4", "+3", "+1", "0", "−1", "−2", "−3"], "TASK": ["+3", "0", "−1", "−2", "−3"], "r²SCAN": ["+3", "0", "−1", "−2", "−3"]}, "charge_transition_levels": [{"charges": "+4/+3", "eV": {"HSE06": 0.29, "HISS": 0.77, "TASK": -0.27, "r²SCAN": -0.23}, "against GaN": {"in the gap": ["HSE06", "HISS"], "under the valence edge": ["TASK", "r²SCAN"]}, "in_HSE06": {"both_charges_can_be_the_lowest": true, "mass_weighted_distortion_angstrom_root_u": 2.2, "from the edges of GaN, eV": {"over_valence": 0.29, "under_conduction": 2.92}, "from the edges of amorphous HfO₂, eV": {"over_valence": 1.4, "under_conduction": 4.15}, "at the fixed atoms of charge +4": {"vertical_level_eV": 0.97, "relaxation_energy_eV": 0.69}, "at the fixed atoms of charge +3": {"vertical_level_eV": -0.42, "relaxation_energy_eV": 0.71}, "eV in a cell of twice the area": 0.33}}, {"charges": "+3/+2", "eV": {"HSE06": 1.07, "HISS": 1.41, "TASK": 0.56, "r²SCAN": 0.5}, "against GaN": {"in the gap": ["HSE06", "HISS", "TASK", "r²SCAN"]}, "in_HSE06": {"both_charges_can_be_the_lowest": false, "mass_weighted_distortion_angstrom_root_u": 4.8, "note": "The two charges differ in their bonds, so the distortion and any relaxation energy include that rebonding, which may have a barrier.", "from the edges of GaN, eV": {"over_valence": 1.07, "under_conduction": 2.14}, "from the edges of amorphous HfO₂, eV": {"over_valence": 2.19, "under_conduction": 3.36}, "at the fixed atoms of charge +3": {"vertical_level_eV": 2.2, "relaxation_energy_eV": 1.12}, "at the fixed atoms of charge +2": {"vertical_level_eV": 0.1, "relaxation_energy_eV": 0.98}, "eV in a cell of twice the area": 1.1}}, {"charges": "+3/0", "eV": {"HSE06": 0.98, "HISS": 1.21, "TASK": 0.26, "r²SCAN": 0.24}, "against GaN": {"in the gap": ["HSE06", "HISS", "TASK", "r²SCAN"]}, "in_HSE06": {"both_charges_can_be_the_lowest": true, "mass_weighted_distortion_angstrom_root_u": 13.0, "note": "The two charges differ in their bonds, so the distortion and any relaxation energy include that rebonding, which may have a barrier.", "from the edges of GaN, eV": {"over_valence": 0.98, "under_conduction": 2.23}, "from the edges of amorphous HfO₂, eV": {"over_valence": 2.1, "under_conduction": 3.46}, "eV in a cell of twice the area": 0.98}}, {"charges": "+2/+1", "eV": {"HSE06": 1.15, "HISS": 0.95, "TASK": 0.13, "r²SCAN": 0.14}, "against GaN": {"in the gap": ["HSE06", "HISS", "TASK", "r²SCAN"]}, "in_HSE06": {"both_charges_can_be_the_lowest": false, "mass_weighted_distortion_angstrom_root_u": 12.6, "note": "The two charges differ in their bonds, so the distortion and any relaxation energy include that rebonding, which may have a barrier.", "from the edges of GaN, eV": {"over_valence": 1.15, "under_conduction": 2.06}, "from the edges of amorphous HfO₂, eV": {"over_valence": 2.27, "under_conduction": 3.29}, "at the fixed atoms of charge +2": {"vertical_level_eV": 2.8, "relaxation_energy_eV": 1.65}, "eV in a cell of twice the area": 1.12}}, {"charges": "+1/0", "eV": {"HSE06": 0.72, "HISS": 1.26, "TASK": 0.09, "r²SCAN": 0.09}, "against GaN": {"in the gap": ["HSE06", "HISS", "TASK", "r²SCAN"]}, "in_HSE06": {"both_charges_can_be_the_lowest": false, "mass_weighted_distortion_angstrom_root_u": 2.1, "from the edges of GaN, eV": {"over_valence": 0.72, "under_conduction": 2.49}, "from the edges of amorphous HfO₂, eV": {"over_valence": 1.84, "under_conduction": 3.72}, "at the fixed atoms of charge +1": {"vertical_level_eV": 1.14, "relaxation_energy_eV": 0.42}, "at the fixed atoms of charge 0": {"vertical_level_eV": 0.13, "relaxation_energy_eV": 0.59}, "eV in a cell of twice the area": 0.72}}, {"charges": "0/−1", "eV": {"HSE06": 1.36, "HISS": 1.81, "TASK": 0.82, "r²SCAN": 0.9}, "against GaN": {"in the gap": ["HSE06", "HISS", "TASK", "r²SCAN"]}, "in_HSE06": {"both_charges_can_be_the_lowest": true, "mass_weighted_distortion_angstrom_root_u": 1.9, "from the edges of GaN, eV": {"over_valence": 1.36, "under_conduction": 1.85}, "from the edges of amorphous HfO₂, eV": {"over_valence": 2.48, "under_conduction": 3.07}, "at the fixed atoms of charge 0": {"vertical_level_eV": 1.86, "relaxation_energy_eV": 0.5}, "at the fixed atoms of charge −1": {"vertical_level_eV": 0.82, "relaxation_energy_eV": 0.55}, "eV in a cell of twice the area": 1.37}}, {"charges": "−1/−2", "eV": {"HSE06": 1.76, "HISS": 2.23, "TASK": 1.22, "r²SCAN": 1.27}, "against GaN": {"in the gap": ["HSE06", "HISS", "TASK", "r²SCAN"]}, "in_HSE06": {"both_charges_can_be_the_lowest": true, "mass_weighted_distortion_angstrom_root_u": 2.0, "from the edges of GaN, eV": {"over_valence": 1.76, "under_conduction": 1.45}, "from the edges of amorphous HfO₂, eV": {"over_valence": 2.88, "under_conduction": 2.68}, "at the fixed atoms of charge −1": {"vertical_level_eV": 2.38, "relaxation_energy_eV": 0.62}, "at the fixed atoms of charge −2": {"vertical_level_eV": 1.17, "relaxation_energy_eV": 0.59}, "eV in a cell of twice the area": 1.77}}, {"charges": "−2/−3", "eV": {"HSE06": 2.04, "HISS": 2.53, "TASK": 1.59, "r²SCAN": 1.63}, "against GaN": {"in the gap": ["HSE06", "HISS", "TASK", "r²SCAN"]}, "in_HSE06": {"both_charges_can_be_the_lowest": true, "mass_weighted_distortion_angstrom_root_u": 11.3, "note": "The two charges differ in their bonds, so the distortion and any relaxation energy include that rebonding, which may have a barrier.", "from the edges of GaN, eV": {"over_valence": 2.04, "under_conduction": 1.17}, "from the edges of amorphous HfO₂, eV": {"over_valence": 3.16, "under_conduction": 2.39}, "at the fixed atoms of charge −2": {"vertical_level_eV": 2.82, "relaxation_energy_eV": 0.78}, "at the fixed atoms of charge −3": {"vertical_level_eV": 1.26, "relaxation_energy_eV": 0.78}, "eV in a cell of twice the area": 1.98}}], "U = E(q+1) + E(q−1) − 2E(q), in eV, by q": {"+3": {"HSE06": 0.79, "HISS": 0.64, "TASK": 0.83, "r²SCAN": 0.73}, "+2": {"HSE06": 0.08, "HISS": -0.46, "TASK": -0.43, "r²SCAN": -0.36}, "+1": {"HSE06": -0.43, "HISS": 0.31, "TASK": -0.04, "r²SCAN": -0.05}, "0": {"HSE06": 0.64, "HISS": 0.55, "TASK": 0.74, "r²SCAN": 0.81}, "−1": {"HSE06": 0.4, "HISS": 0.41, "TASK": 0.4, "r²SCAN": 0.37}, "−2": {"HSE06": 0.28, "HISS": 0.3, "TASK": 0.37, "r²SCAN": 0.35}}, "charge_states": [{"charge": "+4", "formation_energy_eV": {"HSE06": 4.62, "HISS": 3.57, "r²SCAN": 6.96}, "in_HSE06": {"net_spin_moment_mu_B": 1, "atoms": [{"atom": "N69", "bonds_angstrom": {"N97": 1.264, "N68": 1.383}, "bond_angles_degrees": [120.4], "iao_charge": 0.08, "iao_charge_in_the_clean_stack": -0.86}, {"atom": "N68", "bonds_angstrom": {"N69": 1.383, "Ga81": 2.046, "Ga86": 2.072, "Ga53": 2.121}, "bond_angles_degrees": [99.4, 100.7, 103.2, 107.0, 120.1, 124.1], "iao_charge": -0.51, "iao_charge_in_the_clean_stack": -0.86}, {"atom": "N64", "bonds_angstrom": {"Ga79": 1.907, "Ga78": 1.92, "Ga49": 1.955}, "bond_angles_degrees": [115.2, 115.9, 116.1], "iao_charge": -0.58, "iao_charge_in_the_clean_stack": -0.85}, {"atom": "N97", "bonds_angstrom": {"N69": 1.264, "Ga113": 2.019, "Ga114": 2.125}, "bond_angles_degrees": [108.1, 117.3, 119.4], "iao_charge": -0.36, "iao_charge_in_the_clean_stack": -0.85}, {"atom": "Ga54", "bonds_angstrom": {"N38": 1.895, "N42": 1.901, "N37": 1.904, "N9": 2.112}, "bond_angles_degrees": [92.5, 93.0, 94.3, 116.5, 119.0, 123.5], "iao_charge": 0.88, "iao_charge_in_the_clean_stack": 0.86}, {"atom": "Ga83", "bonds_angstrom": {"N65": 1.856, "N62": 1.862, "N98": 1.874}, "bond_angles_degrees": [115.4, 116.3, 121.1], "iao_charge": 0.93, "iao_charge_in_the_clean_stack": 0.85}, {"atom": "Ga87", "bonds_angstrom": {"N72": 1.857, "N66": 1.867, "N102": 1.872}, "bond_angles_degrees": [115.4, 117.1, 119.7], "iao_charge": 0.91, "iao_charge_in_the_clean_stack": 0.86}, {"atom": "Ga109", "bonds_angstrom": {"N93": 1.869, "N94": 1.873, "N124": 1.882}, "bond_angles_degrees": [116.2, 116.4, 118.3], "iao_charge": 0.9, "iao_charge_in_the_clean_stack": 0.85}], "distances_across_the_defect_angstrom": {"N69–N97": 1.26, "N69–N68": 1.38, "N68–N97": 2.3, "N69–N64": 2.89, "N68–N64": 3.32, "N64–N97": 3.38}, "new_bonds_angstrom": {"N9–Ga54": 2.11, "N68–N69": 1.38, "N69–N97": 1.26}, "broken_bonds_angstrom": {"Ga54–N69": 4.0, "N69–Ga83": 3.77, "N69–Ga87": 3.11, "N97–Ga109": 2.85}, "largest_move_of_a_host_atom_angstrom": {"within 5 Å": 2.01, "beyond": 0.37}, "hirshfeld_spins": {"N64": 0.75}, "hyperfine_couplings_MHz": [{"atom": "Ga79", "isotope": "Ga-69", "isotropic": -117.8, "principal_values": [-120.3, -118.0, -115.1]}, {"atom": "Ga78", "isotope": "Ga-69", "isotropic": -115.5, "principal_values": [-118.1, -115.7, -112.9]}, {"atom": "N64", "isotope": "N-14", "isotropic": 33.8, "principal_values": [-5.4, -5.3, 112.2]}, {"atom": "Ga49", "isotope": "Ga-69", "isotropic": -90.8, "principal_values": [-95.5, -91.8, -85.1]}], "localised_orbitals": [{"eV": 0.9, "spin": "down", "filling": 0.0, "share_on_the_near_atoms": 0.82, "largest_shares": {"N64": 0.63}}, {"eV": 1.63, "spin": "up", "filling": 0.0, "share_on_the_near_atoms": 0.8, "largest_shares": {"N69": 0.31, "N97": 0.2, "N68": 0.07, "Ga109": 0.07}}, {"eV": 1.68, "spin": "down", "filling": 0.0, "share_on_the_near_atoms": 0.79, "largest_shares": {"N69": 0.28, "N97": 0.18, "Ga109": 0.07, "N68": 0.06}}], "included_correction_for_periodic_images_eV": 1.42, "near_atoms_angstrom": {"N69": [0.64, -0.03, 0.24], "N97": [0.46, -0.05, 1.49], "N68": [1.23, -1.11, -0.4], "N64": [-2.03, -0.58, -0.74], "Ga53": [1.25, -1.2, -2.52], "Ga114": [0.5, 1.81, 2.51], "N37": [-0.05, 0.0, -3.18], "Ga81": [0.87, -3.07, 0.06], "Ga79": [-3.12, 0.78, 0.02], "Ga78": [-2.23, -2.33, 0.02], "Ga49": [-1.83, -0.5, -2.68], "Ga86": [3.21, -0.73, 0.07], "Ga113": [1.45, -1.41, 2.61], "Ga109": [-2.05, -0.62, 2.72], "Ga83": [-1.12, 3.3, 0.07], "Ga87": [2.57, 2.41, 0.09], "N98": [-0.86, 3.02, 1.9], "N65": [-2.66, 2.54, -0.64], "N94": [-3.08, 0.75, 1.97], "N93": [-2.18, -2.33, 1.97], "N102": [2.26, 2.29, 1.94], "N72": [3.57, 1.03, -0.64], "Ga54": [0.48, 1.82, -3.31], "N38": [-0.9, 3.11, -3.21], "N42": [2.29, 2.39, -3.21], "N62": [-0.41, 4.86, -0.65], "N124": [-1.78, -0.54, 4.58], "N66": [2.67, 4.12, -0.64], "N9": [0.51, 1.78, -5.42]}}, "change of HSE06's formation energy in a cell of twice the area, eV": -0.05, "higher_forms_without_the_electronic_search": {"r²SCAN": [{"eV_higher": 0.34, "net_spin_moment_mu_B": 1, "new_bonds_angstrom": {"N64–N68": 1.45, "N64–N69": 1.44, "N64–N97": 1.46}, "broken_bonds_angstrom": {"Ga49–N64": 4.06, "N64–Ga78": 3.91, "N64–Ga79": 3.85}}, {"eV_higher": 0.4, "net_spin_moment_mu_B": 1, "new_bonds_angstrom": {"N8–Ga53": 2.33, "N64–N68": 1.39, "N68–N97": 1.28}, "broken_bonds_angstrom": {"Ga53–N68": 3.95, "N68–Ga81": 3.07, "N68–Ga86": 3.79, "N97–Ga114": 2.78}}, {"eV_higher": 0.45, "net_spin_moment_mu_B": 1, "new_bonds_angstrom": {"N8–Ga53": 2.26, "N64–N68": 1.45, "N68–N69": 1.44, "N68–N97": 1.46}, "broken_bonds_angstrom": {"Ga53–N68": 4.15, "N68–Ga81": 3.86, "N68–Ga86": 3.89}}]}}, {"charge": "+3", "formation_energy_eV": {"HSE06": 4.91, "HISS": 4.34, "r²SCAN": 6.72}, "in_HSE06": {"net_spin_moment_mu_B": 0, "atoms": [{"atom": "N69", "bonds_angstrom": {"N97": 1.265, "N68": 1.392}, "bond_angles_degrees": [120.0], "iao_charge": 0.1, "iao_charge_in_the_clean_stack": -0.86}, {"atom": "N68", "bonds_angstrom": {"N69": 1.392, "Ga81": 2.041, "Ga86": 2.05, "Ga53": 2.114}, "bond_angles_degrees": [98.6, 100.2, 103.7, 108.0, 119.7, 124.4], "iao_charge": -0.51, "iao_charge_in_the_clean_stack": -0.86}, {"atom": "N64", "bonds_angstrom": {"Ga79": 1.845, "Ga78": 1.856, "Ga49": 1.88}, "bond_angles_degrees": [110.9, 111.7, 111.9], "iao_charge": -0.92, "iao_charge_in_the_clean_stack": -0.85}, {"atom": "N97", "bonds_angstrom": {"N69": 1.265, "Ga113": 2.005, "Ga114": 2.094}, "bond_angles_degrees": [109.3, 116.6, 119.1], "iao_charge": -0.37, "iao_charge_in_the_clean_stack": -0.85}, {"atom": "Ga54", "bonds_angstrom": {"N37": 1.896, "N38": 1.897, "N42": 1.905, "N9": 2.142}, "bond_angles_degrees": [92.1, 92.5, 94.0, 116.8, 118.5, 123.9], "iao_charge": 0.88, "iao_charge_in_the_clean_stack": 0.86}, {"atom": "Ga83", "bonds_angstrom": {"N65": 1.852, "N62": 1.867, "N98": 1.878}, "bond_angles_degrees": [115.5, 115.7, 121.2], "iao_charge": 0.93, "iao_charge_in_the_clean_stack": 0.85}, {"atom": "Ga87", "bonds_angstrom": {"N72": 1.854, "N66": 1.871, "N102": 1.874}, "bond_angles_degrees": [115.5, 116.5, 119.4], "iao_charge": 0.91, "iao_charge_in_the_clean_stack": 0.86}, {"atom": "Ga109", "bonds_angstrom": {"N93": 1.865, "N94": 1.87, "N124": 1.898}, "bond_angles_degrees": [115.5, 115.5, 118.9], "iao_charge": 0.91, "iao_charge_in_the_clean_stack": 0.85}], "distances_across_the_defect_angstrom": {"N69–N97": 1.26, "N69–N68": 1.39, "N68–N97": 2.3, "N69–N64": 2.75, "N68–N64": 3.18, "N64–N97": 3.24}, "new_bonds_angstrom": {"N9–Ga54": 2.14, "N68–N69": 1.39, "N69–N97": 1.26}, "broken_bonds_angstrom": {"Ga54–N69": 4.0, "N69–Ga83": 3.76, "N69–Ga87": 3.06, "N97–Ga109": 2.85}, "largest_move_of_a_host_atom_angstrom": {"within 5 Å": 2.0, "beyond": 0.34}, "localised_orbitals": [{"eV": -0.25, "spin": "both", "filling": 1.0, "share_on_the_near_atoms": 0.74, "largest_shares": {"N64": 0.56}}, {"eV": 2.01, "spin": "both", "filling": 0.0, "share_on_the_near_atoms": 0.79, "largest_shares": {"N69": 0.3, "N97": 0.19, "Ga109": 0.08, "N68": 0.06}}, {"eV": 2.51, "spin": "both", "filling": 0.0, "share_on_the_near_atoms": 0.57, "largest_shares": {"Ga83": 0.2, "Ga87": 0.16, "N69": 0.08, "N62": 0.05}}], "included_correction_for_periodic_images_eV": 0.79, "near_atoms_angstrom": {"N69": [0.67, -0.01, 0.25], "N97": [0.48, -0.04, 1.5], "N68": [1.25, -1.1, -0.39], "N64": [-1.86, -0.54, -0.68], "Ga53": [1.24, -1.19, -2.51], "Ga114": [0.5, 1.8, 2.5], "Ga79": [-3.06, 0.71, -0.02], "Ga78": [-2.21, -2.24, -0.03], "Ga81": [0.85, -3.05, 0.06], "Ga49": [-1.83, -0.5, -2.56], "N37": [-0.05, -0.01, -3.2], "Ga86": [3.21, -0.73, 0.07], "Ga113": [1.45, -1.41, 2.6], "Ga109": [-2.04, -0.62, 2.69], "Ga83": [-1.13, 3.28, 0.06], "Ga87": [2.55, 2.4, 0.09], "N98": [-0.86, 3.02, 1.9], "N94": [-3.09, 0.75, 1.96], "N65": [-2.67, 2.53, -0.64], "N93": [-2.18, -2.34, 1.96], "N102": [2.27, 2.29, 1.94], "N72": [3.57, 1.03, -0.64], "Ga54": [0.48, 1.81, -3.3], "N38": [-0.9, 3.11, -3.22], "N42": [2.29, 2.39, -3.21], "N62": [-0.42, 4.86, -0.64], "N124": [-1.78, -0.54, 4.56], "N66": [2.66, 4.11, -0.64], "N9": [0.51, 1.77, -5.44]}}, "change of HSE06's formation energy in a cell of twice the area, eV": -0.01, "higher_forms_without_the_electronic_search": {"r²SCAN": [{"eV_higher": 0.27, "net_spin_moment_mu_B": 0, "new_bonds_angstrom": {"N64–N68": 1.54, "N64–N69": 1.55, "N64–N97": 1.59}, "broken_bonds_angstrom": {"Ga49–N64": 3.78, "N64–Ga78": 3.65, "N64–Ga79": 3.59}}, {"eV_higher": 0.41, "net_spin_moment_mu_B": 0, "new_bonds_angstrom": {"N64–N68": 1.56, "N68–N69": 1.55, "N68–N97": 1.59}, "broken_bonds_angstrom": {"Ga53–N68": 3.85, "N68–Ga81": 3.59, "N68–Ga86": 3.63}}, {"eV_higher": 0.66, "net_spin_moment_mu_B": 0, "new_bonds_angstrom": {"N68–N97": 1.2}, "broken_bonds_angstrom": {"Ga53–N68": 3.98, "N68–Ga81": 3.38, "N68–Ga86": 3.38}}, {"eV_higher": 0.7, "net_spin_moment_mu_B": 0, "new_bonds_angstrom": {"N64–N97": 1.38, "N68–N97": 1.39, "N69–N97": 1.35}, "broken_bonds_angstrom": {"N97–Ga109": 3.6, "N97–Ga113": 3.58, "N97–Ga114": 3.6}}]}}, {"charge": "+2", "formation_energy_eV": {"HSE06": 5.98, "HISS": 5.75, "r²SCAN": 7.22}, "in_HSE06": {"net_spin_moment_mu_B": 1, "atoms": [{"atom": "N69", "bonds_angstrom": {"N97": 1.435, "N68": 1.438}, "bond_angles_degrees": [118.3], "iao_charge": -0.05, "iao_charge_in_the_clean_stack": -0.86}, {"atom": "N68", "bonds_angstrom": {"N69": 1.438, "Ga86": 2.003, "Ga81": 2.018, "Ga53": 2.118}, "bond_angles_degrees": [98.5, 101.4, 102.7, 108.0, 119.3, 124.9], "iao_charge": -0.52, "iao_charge_in_the_clean_stack": -0.86}, {"atom": "N64", "bonds_angstrom": {"Ga79": 1.845, "Ga78": 1.856, "Ga49": 1.868}, "bond_angles_degrees": [111.6, 112.7, 113.3], "iao_charge": -0.92, "iao_charge_in_the_clean_stack": -0.85}, {"atom": "N97", "bonds_angstrom": {"N69": 1.435, "Ga113": 1.976, "Ga114": 2.026, "Ga109": 2.131}, "bond_angles_degrees": [100.1, 104.2, 106.4, 107.2, 110.9, 126.4], "iao_charge": -0.52, "iao_charge_in_the_clean_stack": -0.85}, {"atom": "Ga54", "bonds_angstrom": {"N37": 1.895, "N38": 1.896, "N42": 1.904, "N9": 2.155}, "bond_angles_degrees": [91.8, 92.4, 93.6, 116.9, 118.4, 124.1], "iao_charge": 0.88, "iao_charge_in_the_clean_stack": 0.86}, {"atom": "Ga83", "bonds_angstrom": {"N65": 1.857, "N62": 1.873, "N98": 1.875}, "bond_angles_degrees": [115.3, 117.2, 119.6], "iao_charge": 0.92, "iao_charge_in_the_clean_stack": 0.85}, {"atom": "Ga87", "bonds_angstrom": {"N72": 1.856, "N102": 1.871, "N66": 1.889}, "bond_angles_degrees": [115.7, 115.8, 117.4], "iao_charge": 0.89, "iao_charge_in_the_clean_stack": 0.86}], "distances_across_the_defect_angstrom": {"N69–N97": 1.43, "N69–N68": 1.44, "N68–N97": 2.47, "N69–N64": 2.76, "N68–N64": 3.2, "N64–N97": 3.24}, "new_bonds_angstrom": {"N9–Ga54": 2.16, "N68–N69": 1.44, "N69–N97": 1.43}, "broken_bonds_angstrom": {"Ga54–N69": 4.01, "N69–Ga83": 3.65, "N69–Ga87": 3.01}, "largest_move_of_a_host_atom_angstrom": {"within 5 Å": 1.97, "beyond": 0.34}, "hirshfeld_spins": {"N69": 0.59}, "hyperfine_couplings_MHz": [{"atom": "Ga109", "isotope": "Ga-69", "isotropic": 192.0, "principal_values": [178.7, 179.1, 218.3]}, {"atom": "Ga86", "isotope": "Ga-69", "isotropic": 169.7, "principal_values": [158.5, 160.0, 190.6]}, {"atom": "N69", "isotope": "N-14", "isotropic": 55.2, "principal_values": [16.6, 16.6, 132.3]}, {"atom": "N64", "isotope": "N-14", "isotropic": 8.2, "principal_values": [6.2, 6.2, 12.2]}], "localised_orbitals": [{"eV": -0.19, "spin": "up", "filling": 1.0, "share_on_the_near_atoms": 0.7, "largest_shares": {"N64": 0.26, "N69": 0.14, "N97": 0.1, "N68": 0.09}}, {"eV": 0.09, "spin": "down", "filling": 1.0, "share_on_the_near_atoms": 0.76, "largest_shares": {"N64": 0.58}}, {"eV": 0.25, "spin": "up", "filling": 1.0, "share_on_the_near_atoms": 0.81, "largest_shares": {"N64": 0.34, "N69": 0.23, "N68": 0.06, "N97": 0.06}}, {"eV": 2.64, "spin": "down", "filling": 0.0, "share_on_the_near_atoms": 0.62, "largest_shares": {"Ga87": 0.2, "Ga83": 0.15, "N69": 0.14, "N66": 0.04}}, {"eV": 2.68, "spin": "up", "filling": 0.0, "share_on_the_near_atoms": 0.56, "largest_shares": {"Ga83": 0.21, "Ga87": 0.2, "N69": 0.06, "N66": 0.05}}, {"eV": 2.97, "spin": "down", "filling": 0.0, "share_on_the_near_atoms": 0.76, "largest_shares": {"N69": 0.38, "Ga83": 0.07}}], "included_correction_for_periodic_images_eV": 0.37, "near_atoms_angstrom": {"N69": [0.58, 0.04, 0.31], "N68": [1.22, -1.07, -0.34], "N97": [0.23, -0.08, 1.69], "N64": [-1.92, -0.56, -0.69], "Ga53": [1.21, -1.19, -2.45], "Ga109": [-1.71, -0.55, 2.46], "Ga114": [0.51, 1.74, 2.53], "Ga81": [0.83, -3.01, 0.07], "Ga79": [-3.07, 0.71, -0.02], "Ga78": [-2.24, -2.26, -0.03], "N37": [-0.07, -0.01, -3.19], "Ga49": [-1.85, -0.51, -2.56], "Ga86": [3.15, -0.73, 0.08], "Ga113": [1.43, -1.35, 2.62], "Ga87": [2.5, 2.36, 0.11], "Ga83": [-1.12, 3.26, 0.07], "N98": [-0.83, 3.02, 1.91], "N65": [-2.67, 2.53, -0.64], "N72": [3.56, 1.03, -0.63], "N102": [2.28, 2.28, 1.97], "Ga54": [0.46, 1.8, -3.29], "N38": [-0.91, 3.11, -3.23], "N42": [2.27, 2.39, -3.21], "N62": [-0.42, 4.85, -0.64], "N66": [2.64, 4.09, -0.63], "N9": [0.5, 1.76, -5.45]}}, "change of HSE06's formation energy in a cell of twice the area, eV": 0.01, "higher_forms_without_the_electronic_search": {"r²SCAN": [{"eV_higher": 0.19, "net_spin_moment_mu_B": 1, "new_bonds_angstrom": {"N64–N68": 1.45, "N64–N69": 1.44, "N64–N97": 1.45}, "broken_bonds_angstrom": {"Ga49–N64": 3.66, "N64–Ga78": 3.58, "N64–Ga79": 3.53}}, {"eV_higher": 0.23, "net_spin_moment_mu_B": 1, "new_bonds_angstrom": {"N64–N97": 1.46, "N68–N97": 1.45, "N69–N97": 1.45}, "broken_bonds_angstrom": {"N97–Ga109": 3.52, "N97–Ga113": 3.49, "N97–Ga114": 3.52}}, {"eV_higher": 0.27, "net_spin_moment_mu_B": 1, "new_bonds_angstrom": {"N68–N69": 1.45, "N68–N97": 1.46}, "broken_bonds_angstrom": {"Ga53–N68": 3.8, "N68–Ga81": 3.62, "N68–Ga86": 2.97}}, {"eV_higher": 0.3, "net_spin_moment_mu_B": 1, "new_bonds_angstrom": {"N64–N68": 1.54, "N64–N69": 1.54, "N64–N97": 1.58}, "broken_bonds_angstrom": {"Ga49–N64": 3.57, "N64–Ga78": 3.46, "N64–Ga79": 3.41}}, {"eV_higher": 0.61, "net_spin_moment_mu_B": 1, "new_bonds_angstrom": {"N68–N97": 1.21}, "broken_bonds_angstrom": {"Ga53–N68": 3.69, "N68–Ga81": 3.19, "N68–Ga86": 3.23}}, {"eV_higher": 1.73, "net_spin_moment_mu_B": 1, "new_bonds_angstrom": {"N68–N97": 1.43}, "broken_bonds_angstrom": {"Ga53–N68": 3.65}}]}}, {"charge": "+1", "formation_energy_eV": {"HSE06": 7.13, "HISS": 6.7, "r²SCAN": 7.36}, "in_HSE06": {"net_spin_moment_mu_B": 0, "atoms": [{"atom": "N69", "bonds_angstrom": {"Ga87": 1.929, "Ga83": 1.93, "Ga54": 1.953}, "bond_angles_degrees": [115.1, 115.2, 116.1], "iao_charge": -0.58, "iao_charge_in_the_clean_stack": -0.86}, {"atom": "N68", "bonds_angstrom": {"Ga81": 1.924, "Ga86": 1.936, "Ga53": 1.94}, "bond_angles_degrees": [113.6, 116.0, 116.8], "iao_charge": -0.58, "iao_charge_in_the_clean_stack": -0.86}, {"atom": "N64", "bonds_angstrom": {"Ga78": 1.93, "Ga79": 1.931, "Ga49": 1.956}, "bond_angles_degrees": [115.4, 115.7, 116.0], "iao_charge": -0.58, "iao_charge_in_the_clean_stack": -0.85}, {"atom": "N97", "bonds_angstrom": {"Ga113": 1.936, "Ga109": 1.936, "Ga114": 1.94}, "bond_angles_degrees": [115.5, 116.2, 116.6], "iao_charge": -0.58, "iao_charge_in_the_clean_stack": -0.85}], "distances_across_the_defect_angstrom": {"N69–N68": 3.58, "N68–N97": 3.6, "N68–N64": 3.61, "N69–N97": 3.62, "N64–N97": 3.62, "N69–N64": 3.63}, "largest_move_of_a_host_atom_angstrom": {"within 5 Å": 0.27, "beyond": 0.04}, "hirshfeld_spins": {"N69": 0.76, "N64": 0.76, "N68": -0.75, "N97": -0.75}, "localised_orbitals": [{"eV": 1.3, "spin": "up", "filling": 0.0, "share_on_the_near_atoms": 0.8, "largest_shares": {"N97": 0.4, "N68": 0.29}}, {"eV": 1.41, "spin": "down", "filling": 0.0, "share_on_the_near_atoms": 0.82, "largest_shares": {"N64": 0.38, "N69": 0.32}}, {"eV": 1.76, "spin": "up", "filling": 0.0, "share_on_the_near_atoms": 0.82, "largest_shares": {"N68": 0.42, "N97": 0.3}}], "included_correction_for_periodic_images_eV": 0.09, "near_atoms_angstrom": {"N68": [1.51, -1.44, -0.71], "N69": [0.53, 2.01, -0.72], "N64": [-2.01, -0.59, -0.72], "N97": [0.0, 0.0, 2.24], "N37": [-0.01, -0.01, -3.17], "Ga83": [-0.9, 3.07, 0.02], "Ga53": [1.31, -1.3, -2.63], "Ga79": [-3.12, 0.8, 0.04], "Ga78": [-2.21, -2.35, 0.03], "Ga81": [0.88, -3.11, 0.01], "Ga113": [1.37, -1.31, 2.61], "Ga114": [0.48, 1.84, 2.62], "Ga86": [3.15, -0.73, 0.03], "Ga54": [0.48, 1.79, -2.66], "Ga109": [-1.82, -0.52, 2.64], "Ga87": [2.29, 2.31, 0.02], "Ga49": [-1.79, -0.53, -2.67]}}, "change of HSE06's formation energy in a cell of twice the area, eV": -0.01, "higher_forms_without_the_electronic_search": {"HSE06": [{"eV_higher": 0.05, "net_spin_moment_mu_B": 4}], "r²SCAN": [{"eV_higher": 0.06, "net_spin_moment_mu_B": 4}, {"eV_higher": 0.44, "net_spin_moment_mu_B": 0, "new_bonds_angstrom": {"N64–N69": 1.17}, "broken_bonds_angstrom": {"Ga49–N64": 2.49, "Ga54–N69": 3.2, "N69–Ga83": 3.07, "N69–Ga87": 3.55}}, {"eV_higher": 0.51, "net_spin_moment_mu_B": 0, "new_bonds_angstrom": {"N68–N69": 1.4, "N69–N97": 1.4}, "broken_bonds_angstrom": {"Ga54–N69": 3.47, "N69–Ga83": 3.36, "N69–Ga87": 3.12, "Hf184–O233": 2.85, "Hf226–O233": 3.27}}, {"eV_higher": 0.54, "net_spin_moment_mu_B": 0, "new_bonds_angstrom": {"N64–N97": 1.58, "N68–N97": 1.55, "N69–N97": 1.56}, "broken_bonds_angstrom": {"N97–Ga109": 3.33, "N97–Ga113": 3.3, "N97–Ga114": 3.33}}, {"eV_higher": 0.75, "net_spin_moment_mu_B": 0, "new_bonds_angstrom": {"N68–N97": 1.2}, "broken_bonds_angstrom": {"Ga53–N68": 3.53, "N68–Ga81": 3.12, "N68–Ga86": 3.16, "N97–Ga113": 2.35}}, {"eV_higher": 1.42, "net_spin_moment_mu_B": 0}, {"eV_higher": 2.23, "net_spin_moment_mu_B": 0, "new_bonds_angstrom": {"N67–N68": 1.67}, "broken_bonds_angstrom": {"N67–Ga80": 3.06}}, {"eV_higher": 2.27, "net_spin_moment_mu_B": 0, "new_bonds_angstrom": {"N68–Ga113": 2.15, "N97–N128": 1.66}, "broken_bonds_angstrom": {"Ga113–N128": 2.67}}, {"eV_higher": 2.52, "net_spin_moment_mu_B": 2, "new_bonds_angstrom": {"N64–N97": 1.46, "N68–N97": 1.45, "N69–N97": 1.45, "Ga109–Ga113": 2.8, "Ga113–Ga114": 2.71}, "broken_bonds_angstrom": {"N97–Ga109": 3.54, "N97–Ga113": 3.39, "N97–Ga114": 3.49}}]}}, {"charge": "0", "formation_energy_eV": {"HSE06": 7.84, "HISS": 7.96, "r²SCAN": 7.46}, "in_HSE06": {"net_spin_moment_mu_B": 3, "atoms": [{"atom": "N69", "bonds_angstrom": {"Ga83": 1.922, "Ga87": 1.923, "Ga54": 1.939}, "bond_angles_degrees": [115.5, 115.5, 115.8], "iao_charge": -0.59, "iao_charge_in_the_clean_stack": -0.86}, {"atom": "N68", "bonds_angstrom": {"Ga81": 1.915, "Ga86": 1.927, "Ga53": 1.928}, "bond_angles_degrees": [113.9, 116.2, 116.5], "iao_charge": -0.6, "iao_charge_in_the_clean_stack": -0.86}, {"atom": "N64", "bonds_angstrom": {"Ga78": 1.923, "Ga79": 1.923, "Ga49": 1.942}, "bond_angles_degrees": [115.7, 115.8, 116.2], "iao_charge": -0.59, "iao_charge_in_the_clean_stack": -0.85}, {"atom": "N97", "bonds_angstrom": {"Ga109": 1.88, "Ga113": 1.882, "Ga114": 1.886}, "bond_angles_degrees": [111.8, 112.6, 112.9], "iao_charge": -0.85, "iao_charge_in_the_clean_stack": -0.85}], "distances_across_the_defect_angstrom": {"N68–N97": 3.44, "N69–N97": 3.46, "N64–N97": 3.47, "N69–N68": 3.58, "N68–N64": 3.61, "N69–N64": 3.63}, "largest_move_of_a_host_atom_angstrom": {"within 5 Å": 0.26, "beyond": 0.03}, "hirshfeld_spins": {"N69": 0.74, "N64": 0.73, "N68": 0.72, "N97": 0.19}, "hyperfine_couplings_MHz": [{"atom": "N69", "isotope": "N-14", "isotropic": 12.1, "principal_values": [-0.6, -0.6, 37.5]}, {"atom": "N64", "isotope": "N-14", "isotropic": 12.0, "principal_values": [-0.7, -0.6, 37.4]}, {"atom": "N68", "isotope": "N-14", "isotropic": 12.2, "principal_values": [-0.3, -0.3, 37.3]}, {"atom": "N97", "isotope": "N-14", "isotropic": 9.1, "principal_values": [5.8, 5.8, 15.9]}], "localised_orbitals": [{"eV": -0.22, "spin": "up", "filling": 1.0, "share_on_the_near_atoms": 0.41, "largest_shares": {"N97": 0.33, "N129": 0.05}}, {"eV": 0.28, "spin": "down", "filling": 1.0, "share_on_the_near_atoms": 0.74, "largest_shares": {"N97": 0.51}}, {"eV": 1.67, "spin": "down", "filling": 0.0, "share_on_the_near_atoms": 0.83, "largest_shares": {"N68": 0.24, "N64": 0.17, "N97": 0.16, "N69": 0.15}}, {"eV": 2.08, "spin": "down", "filling": 0.0, "share_on_the_near_atoms": 0.83, "largest_shares": {"N64": 0.34, "N69": 0.2, "N68": 0.2}}, {"eV": 2.17, "spin": "down", "filling": 0.0, "share_on_the_near_atoms": 0.82, "largest_shares": {"N69": 0.33, "N68": 0.23, "N64": 0.17}}], "included_correction_for_periodic_images_eV": 0.0, "near_atoms_angstrom": {"N97": [0.0, 0.0, 2.05], "N68": [1.5, -1.43, -0.7], "N69": [0.53, 2.01, -0.72], "N64": [-2.01, -0.58, -0.72], "Ga113": [1.3, -1.25, 2.57], "Ga114": [0.45, 1.75, 2.57], "Ga109": [-1.73, -0.5, 2.59], "N37": [-0.01, -0.01, -3.18], "Ga53": [1.3, -1.29, -2.61], "Ga83": [-0.89, 3.06, 0.03], "Ga79": [-3.11, 0.79, 0.05], "Ga78": [-2.2, -2.34, 0.05], "Ga81": [0.88, -3.09, 0.03], "Ga86": [3.14, -0.73, 0.04], "Ga54": [0.48, 1.79, -2.65], "Ga87": [2.27, 2.3, 0.04], "Ga49": [-1.79, -0.52, -2.65]}}, "change of HSE06's formation energy in a cell of twice the area, eV": -0.01, "higher_forms_without_the_electronic_search": {"HSE06": [{"eV_higher": 0.1, "net_spin_moment_mu_B": 1}], "r²SCAN": [{"eV_higher": 0.15, "net_spin_moment_mu_B": 1}]}}, {"charge": "−1", "formation_energy_eV": {"HSE06": 9.21, "HISS": 9.77, "r²SCAN": 8.36}, "in_HSE06": {"net_spin_moment_mu_B": 2, "atoms": [{"atom": "N69", "bonds_angstrom": {"Ga87": 1.921, "Ga83": 1.921, "Ga54": 1.935}, "bond_angles_degrees": [115.8, 116.2, 116.4], "iao_charge": -0.58, "iao_charge_in_the_clean_stack": -0.86}, {"atom": "N68", "bonds_angstrom": {"Ga81": 1.914, "Ga53": 1.923, "Ga86": 1.927}, "bond_angles_degrees": [114.2, 116.9, 117.1], "iao_charge": -0.58, "iao_charge_in_the_clean_stack": -0.86}, {"atom": "N64", "bonds_angstrom": {"Ga78": 1.859, "Ga79": 1.861, "Ga49": 1.862}, "bond_angles_degrees": [112.2, 113.1, 113.4], "iao_charge": -0.9, "iao_charge_in_the_clean_stack": -0.85}, {"atom": "N97", "bonds_angstrom": {"Ga113": 1.855, "Ga114": 1.858, "Ga109": 1.859}, "bond_angles_degrees": [113.9, 113.9, 114.3], "iao_charge": -0.91, "iao_charge_in_the_clean_stack": -0.85}], "distances_across_the_defect_angstrom": {"N64–N97": 3.44, "N68–N64": 3.51, "N68–N97": 3.51, "N69–N97": 3.53, "N69–N64": 3.53, "N69–N68": 3.6}, "largest_move_of_a_host_atom_angstrom": {"within 5 Å": 0.27, "beyond": 0.05}, "hirshfeld_spins": {"N69": 0.75, "N68": 0.74}, "hyperfine_couplings_MHz": [{"atom": "N69", "isotope": "N-14", "isotropic": 18.6, "principal_values": [-1.0, -0.9, 57.6]}, {"atom": "N68", "isotope": "N-14", "isotropic": 18.7, "principal_values": [-0.6, -0.5, 57.2]}, {"atom": "N64", "isotope": "N-14", "isotropic": 3.8, "principal_values": [2.2, 2.5, 6.8]}, {"atom": "N97", "isotope": "N-14", "isotropic": 3.2, "principal_values": [1.8, 2.1, 5.6]}], "localised_orbitals": [{"eV": 0.41, "spin": "up", "filling": 1.0, "share_on_the_near_atoms": 0.71, "largest_shares": {"N97": 0.38, "N64": 0.21}}, {"eV": 0.41, "spin": "down", "filling": 1.0, "share_on_the_near_atoms": 0.71, "largest_shares": {"N97": 0.34, "N64": 0.2}}, {"eV": 0.79, "spin": "up", "filling": 1.0, "share_on_the_near_atoms": 0.76, "largest_shares": {"N64": 0.4, "N97": 0.27}}, {"eV": 1.0, "spin": "down", "filling": 1.0, "share_on_the_near_atoms": 0.78, "largest_shares": {"N64": 0.4, "N97": 0.28}}, {"eV": 2.19, "spin": "down", "filling": 0.0, "share_on_the_near_atoms": 0.83, "largest_shares": {"N68": 0.38, "N69": 0.27}}, {"eV": 2.52, "spin": "down", "filling": 0.0, "share_on_the_near_atoms": 0.82, "largest_shares": {"N69": 0.42, "N68": 0.3}}], "included_correction_for_periodic_images_eV": 0.1, "near_atoms_angstrom": {"N64": [-1.88, -0.55, -0.7], "N97": [0.02, 0.01, 2.12], "N68": [1.51, -1.44, -0.71], "N69": [0.53, 2.02, -0.73], "Ga109": [-1.72, -0.49, 2.56], "Ga79": [-3.05, 0.72, 0.01], "Ga78": [-2.19, -2.25, 0.0], "Ga113": [1.3, -1.25, 2.59], "Ga114": [0.45, 1.75, 2.59], "Ga49": [-1.8, -0.53, -2.56], "Ga83": [-0.91, 3.05, 0.03], "Ga53": [1.29, -1.29, -2.61], "N37": [-0.01, -0.01, -3.19], "Ga81": [0.86, -3.09, 0.02], "Ga86": [3.13, -0.73, 0.05], "Ga54": [0.47, 1.78, -2.65], "Ga87": [2.27, 2.3, 0.04]}}, "change of HSE06's formation energy in a cell of twice the area, eV": -0.01, "higher_forms_without_the_electronic_search": {"r²SCAN": [{"eV_higher": 0.61, "net_spin_moment_mu_B": 0}, {"eV_higher": 1.96, "net_spin_moment_mu_B": 0, "new_bonds_angstrom": {"N67–N68": 1.67}, "broken_bonds_angstrom": {"N67–Ga80": 3.08}}, {"eV_higher": 2.02, "net_spin_moment_mu_B": 0, "new_bonds_angstrom": {"N68–Ga113": 2.06, "N97–N128": 1.66}, "broken_bonds_angstrom": {"Ga113–N128": 2.74}}]}}, {"charge": "−2", "formation_energy_eV": {"HSE06": 10.96, "HISS": 12.0, "r²SCAN": 9.63}, "in_HSE06": {"net_spin_moment_mu_B": 1, "atoms": [{"atom": "N69", "bonds_angstrom": {"Ga87": 1.844, "Ga83": 1.851, "Ga54": 1.852}, "bond_angles_degrees": [112.6, 113.8, 113.9], "iao_charge": -0.91, "iao_charge_in_the_clean_stack": -0.86}, {"atom": "N68", "bonds_angstrom": {"Ga81": 1.911, "Ga53": 1.919, "Ga86": 1.923}, "bond_angles_degrees": [114.6, 116.7, 117.8], "iao_charge": -0.58, "iao_charge_in_the_clean_stack": -0.86}, {"atom": "N64", "bonds_angstrom": {"Ga78": 1.844, "Ga79": 1.852, "Ga49": 1.855}, "bond_angles_degrees": [113.6, 113.8, 114.4], "iao_charge": -0.91, "iao_charge_in_the_clean_stack": -0.85}, {"atom": "N97", "bonds_angstrom": {"Ga109": 1.842, "Ga113": 1.842, "Ga114": 1.852}, "bond_angles_degrees": [115.3, 116.3, 116.5], "iao_charge": -0.92, "iao_charge_in_the_clean_stack": -0.85}], "distances_across_the_defect_angstrom": {"N69–N64": 3.48, "N69–N68": 3.51, "N69–N97": 3.51, "N64–N97": 3.52, "N68–N64": 3.54, "N68–N97": 3.58}, "largest_move_of_a_host_atom_angstrom": {"within 5 Å": 0.27, "beyond": 0.09}, "hirshfeld_spins": {"N68": 0.74}, "hyperfine_couplings_MHz": [{"atom": "N68", "isotope": "N-14", "isotropic": 38.1, "principal_values": [-0.6, -0.5, 115.5]}, {"atom": "Ga53", "isotope": "Ga-69", "isotropic": -103.0, "principal_values": [-108.2, -104.7, -96.0]}, {"atom": "Ga81", "isotope": "Ga-69", "isotropic": -106.7, "principal_values": [-108.2, -107.5, -104.5]}, {"atom": "Ga86", "isotope": "Ga-69", "isotropic": -104.3, "principal_values": [-105.6, -105.3, -101.9]}], "localised_orbitals": [{"eV": 1.21, "spin": "up", "filling": 1.0, "share_on_the_near_atoms": 0.77, "largest_shares": {"N97": 0.35, "N64": 0.2, "N69": 0.14}}, {"eV": 1.27, "spin": "down", "filling": 1.0, "share_on_the_near_atoms": 0.77, "largest_shares": {"N97": 0.37, "N64": 0.2, "N69": 0.11}}, {"eV": 1.28, "spin": "up", "filling": 1.0, "share_on_the_near_atoms": 0.79, "largest_shares": {"N69": 0.36, "N64": 0.29}}, {"eV": 1.36, "spin": "down", "filling": 1.0, "share_on_the_near_atoms": 0.8, "largest_shares": {"N69": 0.38, "N64": 0.28}}, {"eV": 2.68, "spin": "down", "filling": 0.0, "share_on_the_near_atoms": 0.83, "largest_shares": {"N68": 0.67}}], "included_correction_for_periodic_images_eV": 0.39, "near_atoms_angstrom": {"N69": [0.52, 1.92, -0.69], "N64": [-1.92, -0.57, -0.69], "N97": [0.0, -0.01, 2.2], "N68": [1.51, -1.45, -0.71], "Ga83": [-0.83, 2.99, -0.01], "Ga79": [-3.04, 0.73, 0.01], "Ga114": [0.45, 1.75, 2.56], "Ga54": [0.47, 1.8, -2.53], "Ga109": [-1.74, -0.5, 2.57], "Ga78": [-2.2, -2.25, 0.0], "Ga49": [-1.79, -0.52, -2.54], "Ga113": [1.3, -1.26, 2.59], "Ga87": [2.19, 2.29, 0.0], "Ga53": [1.28, -1.27, -2.61], "N37": [-0.01, 0.0, -3.2], "Ga81": [0.85, -3.08, 0.02], "Ga86": [3.12, -0.71, 0.04]}}, "change of HSE06's formation energy in a cell of twice the area, eV": 0.01, "higher_forms_without_the_electronic_search": {"HSE06": [{"eV_higher": 0.2, "net_spin_moment_mu_B": 1, "new_bonds_angstrom": {"N64–Ga109": 2.2, "N97–Ga142": 2.11, "N124–Hf204": 2.44}, "broken_bonds_angstrom": {"Ga109–N124": 3.57, "Ga142–O157": 2.85}}]}}, {"charge": "−3", "formation_energy_eV": {"HSE06": 13.01, "HISS": 14.53, "r²SCAN": 11.26}, "in_HSE06": {"net_spin_moment_mu_B": 0, "atoms": [{"atom": "N69", "bonds_angstrom": {"Ga83": 1.844, "Ga87": 1.847, "Ga54": 1.859}, "bond_angles_degrees": [111.4, 112.4, 114.9], "iao_charge": -0.92, "iao_charge_in_the_clean_stack": -0.86}, {"atom": "N68", "bonds_angstrom": {"Ga81": 1.841, "Ga53": 1.852, "Ga86": 1.853}, "bond_angles_degrees": [111.4, 111.9, 115.9], "iao_charge": -0.92, "iao_charge_in_the_clean_stack": -0.86}, {"atom": "N64", "bonds_angstrom": {"Ga78": 1.909, "Ga79": 1.912, "Ga49": 1.971, "Ga109": 2.147}, "bond_angles_degrees": [81.9, 82.3, 104.1, 104.7, 122.5, 165.4], "iao_charge": -0.89, "iao_charge_in_the_clean_stack": -0.85}, {"atom": "N97", "bonds_angstrom": {"Ga109": 1.851, "Ga113": 1.916, "Ga114": 1.916, "Ga142": 2.071}, "bond_angles_degrees": [89.5, 90.3, 116.3, 116.4, 118.0, 118.4], "iao_charge": -0.89, "iao_charge_in_the_clean_stack": -0.85}, {"atom": "Ga109", "bonds_angstrom": {"N97": 1.851, "N94": 1.951, "N93": 1.955, "N64": 2.147}, "bond_angles_degrees": [92.4, 92.5, 111.9, 114.5, 115.4, 126.8], "iao_charge": 0.91, "iao_charge_in_the_clean_stack": 0.85}, {"atom": "N124", "bonds_angstrom": {"Ga138": 1.877, "Ga139": 1.89, "Ga142": 1.895, "Hf204": 2.42}, "bond_angles_degrees": [90.7, 91.7, 112.3, 114.2, 115.4, 126.1], "iao_charge": -0.92, "iao_charge_in_the_clean_stack": -0.87}, {"atom": "Ga142", "bonds_angstrom": {"N124": 1.895, "N129": 1.945, "N128": 1.958, "N97": 2.071}, "bond_angles_degrees": [87.5, 88.3, 113.3, 114.4, 120.5, 120.9], "iao_charge": 0.89, "iao_charge_in_the_clean_stack": 0.9}, {"atom": "O157", "bonds_angstrom": {"Hf245": 1.954, "Hf204": 1.994}, "bond_angles_degrees": [135.8], "iao_charge": -0.74, "iao_charge_in_the_clean_stack": -0.79}], "distances_across_the_defect_angstrom": {"N69–N68": 3.42, "N69–N64": 3.45, "N68–N64": 3.45, "N64–N97": 3.58, "N68–N97": 3.75, "N69–N97": 3.76}, "new_bonds_angstrom": {"N64–Ga109": 2.15, "N97–Ga142": 2.07, "N124–Hf204": 2.42}, "broken_bonds_angstrom": {"Ga109–N124": 3.64, "Ga142–O157": 2.91}, "largest_move_of_a_host_atom_angstrom": {"within 5 Å": 0.96, "beyond": 0.7}, "localised_orbitals": [{"eV": 1.09, "spin": "both", "filling": 1.0, "share_on_the_near_atoms": 0.75, "largest_shares": {"N69": 0.28, "N68": 0.28, "N64": 0.08}}, {"eV": 1.45, "spin": "both", "filling": 1.0, "share_on_the_near_atoms": 0.77, "largest_shares": {"N69": 0.34, "N68": 0.31}}], "included_correction_for_periodic_images_eV": 0.88, "near_atoms_angstrom": {"N69": [0.47, 1.89, -0.66], "N64": [-1.94, -0.58, -0.47], "N68": [1.41, -1.41, -0.64], "Ga109": [-1.63, -0.48, 1.66], "N97": [-0.06, -0.04, 2.53], "Ga49": [-1.75, -0.52, -2.43], "Ga53": [1.29, -1.3, -2.49], "Ga54": [0.46, 1.77, -2.51], "Ga83": [-0.86, 3.0, -0.02], "Ga87": [2.16, 2.25, -0.01], "Ga86": [3.04, -0.79, -0.02], "N37": [-0.02, -0.03, -3.15], "Ga114": [0.47, 1.8, 2.57], "Ga113": [1.35, -1.33, 2.55], "Ga81": [0.89, -3.06, -0.03], "Ga79": [-3.21, 0.8, -0.07], "Ga78": [-2.27, -2.42, -0.08], "N94": [-3.11, 0.77, 1.9], "N93": [-2.2, -2.34, 1.9], "Ga142": [-0.12, -0.05, 4.6], "N128": [1.34, -1.35, 4.55], "N129": [0.45, 1.81, 4.57], "N124": [-1.82, -0.53, 5.29], "Ga138": [-2.12, -2.38, 5.21], "Ga139": [-3.14, 0.82, 5.21], "O157": [-0.25, 0.49, 7.45], "Hf204": [-1.94, -0.54, 7.71], "Hf245": [1.55, 0.44, 8.21]}}, "change of HSE06's formation energy in a cell of twice the area, eV": -0.06, "higher_forms_without_the_electronic_search": {"r²SCAN": [{"eV_higher": 0.03, "net_spin_moment_mu_B": 0}, {"eV_higher": 0.06, "net_spin_moment_mu_B": 0, "new_bonds_angstrom": {"N97–Ga142": 2.15}, "broken_bonds_angstrom": {"Ga142–O157": 2.55}}]}}], "to_add_to_HSE06's_formation_energies_eV": {"with Ga from GaN that is in equilibrium with the element N": -1.12}, "agreement_of_the_functionals": {"formation_energies_of_one_sign": "8 of 8"}, "run_times": ["r²SCAN relaxation in our DFT code (263 atoms): 176 s on 16 vCPUs (AMD EPYC).", "search of the defect's forms with the learned potential PET-MAD, 2 runs (262 atoms): 398 to 419 s each on 16 vCPUs (AMD EPYC).", "r²SCAN single point with a search for lower states in our DFT code (263 atoms): 182 s on 32 vCPUs (AMD EPYC).", "r²SCAN rough single points on the proposed forms in our DFT code, 4 runs (262 atoms): 276 to 383 s each on 16 vCPUs (AMD EPYC 9755).", "r²SCAN relaxation in our DFT code, 61 runs (262 to 263 atoms): 14 to 41 s each on one H100.", "relaxations with a learned potential, and not DFT, 16 runs (262 atoms): 8 to 18 s each on one shared H100.", "r²SCAN single point with a search for lower states in our DFT code, 12 runs (262 atoms): 17 to 43 s each on one H100.", "HSE06 relaxation in our DFT code, 2 runs (263 to 526 atoms): 33 to 49 s each on one H200.", "HSE06 single point with a search for lower states in our DFT code (263 atoms): 1,140 s on 32 vCPUs (AMD EPYC).", "HSE06 relaxation in our DFT code, 19 runs (262 to 525 atoms): 21 to 145 s each on one H100.", "HSE06 single point with a search for lower states in our DFT code, 21 runs (262 atoms): 58 to 468 s each on one H100.", "HISS single point with a search for lower states in our DFT code, 8 runs (262 atoms): 71 to 149 s each on one H100.", "HISS single point with a search for lower states in our DFT code (263 atoms): 1,463 s on 32 vCPUs (AMD EPYC).", "TASK single point with a search for lower states in our DFT code, 8 runs (262 atoms): 18 to 45 s each on one H100.", "TASK single point with a search for lower states in our DFT code (263 atoms): 170 s on 32 vCPUs (AMD EPYC)."]}